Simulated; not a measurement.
{"formula": "TiFeGe", "space_group": "Pnma", "property": "magnetic moments under pressure", "method": {"name": "r²SCAN, from cells of slightly less and more volume with the shape and atoms relaxed, at 0 K", "program": "dft", "known_error": "In our tests of r²SCAN on three strongly magnetic metals, the net moment's fall with pressure was within 12% of the measured one in two of them, but three times too small in YFe₂, and in 29 crystals whose d ln m/d ln V was 1 or more, another meta-GGA found no magnetic order in half, and typically differed by a factor of two in the rest."}, "notes": ["The remaining notes are on the crystal's structure and ground state.", "r²SCAN can give a metal moments that are too large, or that the real one lacks, and can choose the wrong order."], "caution": "The crystal's structure or ground state is in some doubt; see the notes after the results.", "structure": {"cell": {"a": 6.41, "b": 3.537, "c": 7.566}, "sites": [["Ti", "4c", -0.0481, 0.25, 0.1758], ["Fe", "4c", 0.3734, 0.25, 0.9419], ["Ge", "4c", 0.2549, 0.25, 0.6333]], "relaxed_in": "r²SCAN", "starting_structure": "a calculated one from the Alexandria database"}, "values": {"log_moment_slope_with_log_volume": 1.61, "hydrostatic_bulk_modulus_GPa": 141}, "ground_state": {"method": "r²SCAN", "program": "dft", "energy_above_hull_meV_per_atom": 0, "magnetic_order": "ferromagnetic"}, "notes_on_the_results": {"notes": ["With 2% less and more volume (steps of 0.02 in ln V), and the shape and atoms relaxed, in the same magnetic order, the pressure changes by +2.96 and −2.70 GPa, which is a bulk modulus of 141 GPa. Each 1% of volume changes a by 0.29%, b by 0.42% and c by 0.30%.", "The integral of the spin density's size, which is 1.04 μB per atom, changes by −3.21% when squeezed and by +3.24% when stretched, so d ln m/d ln V is 1.61. The net moment changes by −0.004 and +0.004 μB per formula unit.", "The remaining notes are on the crystal's structure and ground state.", "The crystal's relaxation moved far from the starting structure."]}, "run_times": {"this_property": ["r²SCAN relaxation in a fixed cell, 6 runs (12 atoms, 540 k-points, spin-polarised): from 22 s (2 steps) to 1.9 min (4 steps) on 16 vCPUs, summing to 5.8 min."]}}